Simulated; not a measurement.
{"formula": "LiBa4Mo2N7", "space_group": "P2/c", "property": "Bader charges", "method": {"name": "r²SCAN, with Bader's analysis of the density", "program": "our DFT code", "known_error": "In our tests on over 100 crystals, our DFT code's and VASP's mean charges of an element differed by 0.01 e in the median, and by about 0.3 e at most, in perchlorates, where our DFT code's match a calculation with all the electrons."}, "notes": ["Sites are numbered by element in the order of the structure's list, and are given only where an element's atoms differ by 0.05 e or more.", "A Bader charge is not an oxidation state: in a salt it's usually smaller, and in an alloy it also counts how the atoms share the space.", "Our own script averages the atoms' charges, and gives any maximum of the density on a bond between two like atoms of a non-metal or metalloid to those atoms.", "The remaining notes are on the crystal's structure and ground state.", "The gap in r²SCAN is typically 20 to 30% too narrow, by our tests."], "structure": {"cell": {"a": 10.401, "b": 6.456, "c": 17.253, "beta": 117.31}, "sites": [["Li", "4g", 0.1352, 0.0367, 0.2604], ["Ba", "2e", 0, 0.5112, 0.25], ["Ba", "2f", 0.5, 0.8089, 0.25], ["Ba", "4g", 0.1972, 0.3511, 0.1208], ["Ba", "4g", 0.2408, 0.2202, 0.4843], ["Ba", "4g", 0.3465, 0.2717, 0.9251], ["Mo", "4g", 0.019, 0.1695, 0.5985], ["Mo", "4g", 0.4526, 0.2726, 0.3461], ["N", "2a", 0, 0, 0], ["N", "2f", 0.5, 0.2582, 0.25], ["N", "4g", 0.0682, 0.0268, 0.8473], ["N", "4g", 0.0743, 0.4217, 0.934], ["N", "4g", 0.2079, 0.2185, 0.6758], ["N", "4g", 0.2565, 0.3145, 0.307], ["N", "4g", 0.444, 0.4878, 0.0831], ["N", "4g", 0.4807, 0.0333, 0.0908]], "relaxed_in": "r²SCAN", "starting_structure": "a measured one from the Crystallography Open Database"}, "values": {"mean_charges_e": {"Li": 0.88, "Ba": 1.45, "Mo": 2.09, "N": -1.55}, "charges_of_unlike_sites_e": {"Ba1": 1.43, "Ba2": 1.49, "Ba3": 1.45, "Ba4": 1.46, "Ba5": 1.43, "N1": -1.59, "N2": -1.56, "N3": -1.59, "N4": -1.54, "N5": -1.53, "N6": -1.6, "N7": -1.52, "N8": -1.51}, "mean_basin_volumes_Å3": {"Li": 3.4, "Ba": 25.4, "Mo": 12.0, "N": 18.3}}, "ground_state": {"method": "r²SCAN", "program": "our DFT code", "energy_above_hull_meV_per_atom": 0, "magnetic_order": "none"}, "run_times": {"this_property": ["Our DFT code, r²SCAN single point with Bader charges (56 atoms, 36 k-points): 36 s on 16 vCPUs (AMD EPYC)."]}}